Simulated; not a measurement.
{"formula": "Mg2Cd2Te3Se", "space_group": "C2", "property": "point defect", "of": {"defect": "F on Se's site"}, "method": {"name": "HSE06 supercell at one k-point, with the atoms held where r²SCAN+rVV10 left them after a search in PBEsol, and corrected for its size", "program": "VASP 6.6.1, with our DFT code for the band gap and the permittivities, and pydefect 0.10.1 for the correction"}, "notes": ["Charges from +1 to −1 were calculated, in a supercell of 48 atoms whose images lie 11.9 Å apart. There, at one mean-value k-point, away from Γ, VASP relaxed 14 defect structures with PBEsol, and then, with r²SCAN+rVV10, the best at each charge that the defect held. A relaxation stops, often at its first step in the second functional, once it is predicted to gain under 4 meV more in the first or 8 meV in the second, and that gain is counted. One that runs out of steps may have up to 50 meV left. The size correction (after Kumagai and Oba) uses a static permittivity of 8.5 to 8.6 by axis.", "Only the nearest neighbours are listed, so longer bonds may be left out.", "The remaining notes are on the crystal's structure and ground state.", "The gap in r²SCAN+rVV10 is typically 20 to 30% too narrow, by our tests.", "With spin–orbit coupling a gap in r²SCAN+rVV10 is usually too narrow, so it needn't be nearer the real one than the gap without."], "values": {"host_band_gap_eV": 2.32, "stable_charges": [1, -1], "transition_levels": [{"charges": "+1/-1", "above_valence_band_eV": 1.76, "below_conduction_band_eV": 0.56}]}, "structure": {"cell": {"a": 14.217, "b": 6.359, "c": 6.354, "beta": 116.51}, "sites": [["Mg", "4c", 0.1182, 0, 0.3837], ["Cd", "4c", 0.1219, 0.5252, 0.8632], ["Te", "2a", 0, 0.2572, 0], ["Te", "4c", 0.2498, 0.2652, 0.7406], ["Se", "2b", 0, 0.77, 0.5]], "relaxed_in": "r²SCAN+rVV10", "starting_structure": "a calculated one from the Open Quantum Materials Database"}, "ground_state": {"method": "r²SCAN+rVV10", "program": "our DFT code", "energy_above_hull_meV_per_atom": 42, "magnetic_order": "none"}, "notes_on_the_results": {"notes": ["VASP then ran HSE06 on four of the defect's structures and on the perfect cell, with the atoms held. Those are the states that were stable in r²SCAN or might become so, and the hybrid hasn't tested any other charge. The valence-band top is the perfect cell's highest level, moved by r²SCAN's step from its k-point to the true top, and the gap of 2.3 eV is HSE06's by our DFT code. These values leave out spin–orbit coupling, which narrows the ground state's gap by 0.20 eV.", "As the Fermi level rises through the gap, the defect's charge goes from +1 to −1. (+1/−1) lies 1.76 eV above the valence-band top and 0.56 eV below the conduction-band bottom. It takes more than one electron at once (negative U), and there the charge 0 lies 0.43 eV higher.", "Counting from the valence-band top, the study from r²SCAN+rVV10's energies, in the same gap, has (+1/−1) at 1.57 eV.", "At a charge of +1, it has 2 Mg at 1.90 Å, where Se had 2 Mg at 2.57 Å and 2 Cd at 2.68 Å (of which 2 Cd are now 4.14 Å away), and lies 1.0 Å off the site, and 2 Cd atoms have moved 0.8 Å away from the defect's site. At a charge of −1, it has 2 Mg at 1.89 Å, where Se had 2 Mg at 2.57 Å and 2 Cd at 2.68 Å (of which 2 Cd are now 3.32 to 3.35 Å away), and lies 1.5 Å off the site, and 2 Cd atoms have moved 0.7 to 0.8 Å towards the defect's site."], "on_the_method": {"known_error": "Twenty donors' levels were 0.13 eV from measured ones on average, but the eight deeper than 0.1 eV were 0.3 off and the worst 1.2."}}, "run_times": {"this_property": ["Our DFT code, r²SCAN single point, 2 runs (8 atoms): 16 s (32 k-points) and 25 s (147 k-points) on 4 vCPUs (Intel Xeon).", "Our DFT code, r²SCAN single point with band energies, 2 runs (8 atoms, 32 k-points): 8 s (bands at 5 k-points) and 28 s (bands at 85 k-points) on 4 vCPUs (Intel Xeon 6975P-C).", "Our DFT code, HSE06 single point (8 atoms, 32 k-points): 58 s on 16 vCPUs (AMD EPYC).", "Our DFT code, r²SCAN single point with band energies (8 atoms, 75 k-points, bands at 4 k-points): 17 s on 4 vCPUs (AMD EPYC).", "Our DFT code, r²SCAN DFPT Γ-point phonons, permittivity and Born charges with their ground state (8 atoms, 60 k-points, 6×6×6 k-mesh for the density and further k-points of its own for the field's response): 1.8 min on 16 vCPUs (AMD EPYC).", "pydefect, finite-size charge corrections, 18 runs: 2 to 3 s each on 4 vCPUs, summing to 49 s.", "Its runs, timed or not, include those on the perfect crystal, and the semilocal search for the defect's structures."]}}